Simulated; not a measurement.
{"formula": "TlCdO(AsO4)", "space_group": "C2/c", "property": "refractive index and optical absorption", "method": {"name": "r²SCAN by independent particles, moved to HSE06's gap, without excitons, local fields, phonons or spin–orbit coupling", "program": "dft", "known_error": "In our tests on 54 crystals with direct gaps over 1.2 eV, it missed the refractive index measured below the gap by 3% on average, while Abbe numbers were about a quarter too high, and absorption near the edge was often only half the measured."}, "notes": ["Local fields, which are strong in a molecule or a molecular ion, would lower the index most along its bonds, and can halve the birefringence. If p, d or f levels of Tl form a band edge, spin–orbit coupling mixes them, which can brighten a weak or forbidden transition, though not one that parity forbids, and can shrink the spread between polarisations.", "The onsets share the error of HSE06's gap. In our tests on 31 oxides and halides of Zn, Cd, Ga, In, Ge, Sn or Sb, HSE06's gap was nearly always narrower than the measured one, by 0.55 eV on average.", "The remaining notes are on the crystal's structure and ground state.", "The gap of an oxide of Zn, Cd, In or tetravalent Sn in r²SCAN is often half the real one."], "values": {"refractive_index_at_long_wavelengths": 1.97, "electronic_permittivity": 3.87, "refractive_index_at_589_nm": 2.03, "refractive_index_at_589_nm_by_polarisation": {"nearly perpendicular to the bc plane": 1.96, "along b": 2.05, "at 4° from c": 2.07}, "birefringence_at_long_wavelengths": 0.096, "birefringence_at_589_nm": 0.102, "abbe_number": null, "onset_of_direct_absorption_at_1_per_μm_eV": 3.1, "onset_above_band_gap_eV": 0.84, "onset_of_direct_absorption_at_10_per_μm_eV": 4.19, "direct_absorption_at_589_nm_per_μm": 0, "efficiency_of_an_ideal_solar_cell_0.5_μm_thick_by_direct_absorption_percent": 2.7}, "structure": {"cell": {"a": 7.224, "b": 9.203, "c": 7.273, "beta": 112.38}, "sites": [["Tl", "4a", 0, 0, 0], ["Cd", "4e", 0, 0.3343, 0.25], ["As", "4e", 0, 0.6632, 0.25], ["O", "4e", 0, 0.1041, 0.25], ["O", "8f", 0.1175, 0.2324, 0.636], ["O", "8f", 0.156, 0.4551, 0.9185]], "relaxed_in": "r²SCAN", "starting_structure": "a calculated one from the Alexandria database"}, "ground_state": {"method": "r²SCAN", "program": "dft", "energy_above_hull_meV_per_atom": 32, "magnetic_order": "none"}, "notes_on_the_results": {"notes": ["Every transition is moved up by 1.11 eV, which makes the least direct gap 2.57 eV, as in HSE06. The band gap in HSE06 is 2.26 eV, and without phonons nothing is absorbed between the two.", "The transition across r²SCAN's least direct gap, at Γ, is forbidden or nearly so: its Kane energy 2|p|²/m is under 0.01 eV. The first transition at that point whose mean Kane energy is 1 eV or more lies 1.01 eV higher.", "Direct absorption that is under 1 per μm, but can still matter in a thick piece, begins at the least direct gap of 2.57 eV.", "Some polarisation reaches 1 per μm at 2.97 eV, and at 3.56 eV all of them do, a spread of 0.58 eV. The first polarisation lies at 33° from a and the last along b, 90° apart.", "Up to 10 eV, the mean ε₂, smoothed by 0.1 eV, has a peak of 3.3 at 7.6 eV.", "The mean index rises by 0.0510 from 656 to 486 nm, for an Abbe number of 20.1, which doesn't count, since the crystal absorbs at or near those wavelengths.", "Sunlight (AM1.5G) offers 9.5 mA/cm² above the band gap of 2.26 eV, of which a film 500 nm thick on a mirror, with no reflection at its front, absorbs 1.5 by direct transitions. With only the radiative loss of a perfect absorber with that gap, a film's efficiency would be 2.7%. With so indirect a gap a real film also absorbs with a phonon's help, as silicon does, and could be far more efficient."]}, "run_times": {"this_property": ["HSE06 single point with band energies (16 atoms, 84 k-points, bands at 4 k-points): 50 s on 16 vCPUs (Intel Xeon).", "r²SCAN single point with independent-particle optics (16 atoms, 84 k-points, 127 bands, k·p interpolation between the k-points): 93 s on 4 vCPUs (Intel Xeon).", "r²SCAN single point with independent-particle optics (16 atoms, 84 k-points, 1 k-point for the optics, 21 empty bands): 33 s on 4 vCPUs (Intel Xeon).", "Together these used 22 vCPU-minutes."]}}